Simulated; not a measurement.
{"formula": "NaMnBi", "space_group": "P4/nmm", "property": "magnetocrystalline anisotropy and orbital moments", "method": {"name": "r²SCAN with spin–orbit coupling, in the projected form, by second variation", "program": "dft", "known_error": "On insulators with first-row d³ or high-spin d⁵ ions in our tests, it missed the measured anisotropy by up to 0.35 meV per magnetic atom. On eight of those in the DFT code, second variation missed by up to 0.13 meV, which was half of that crystal's measured value, and gave the wrong sign for one with a tiny anisotropy. r²SCAN has no unique form for spins that can tilt. On 60 random magnets with small cells, in the DFT code but with older PAW data and coarser k-meshes, the spin–orbit part in its multicollinear form, which we trust less, differed from the projected form's by a median of 21%, and had the other sign for 6. In the projected form, second variation came within 10% of self-consistent runs for 56 of the 58 of those that had both."}, "notes": ["In the calculated order, spins are opposed in all of the Mn–Mn pairs at 3.18 Å and in none at 4.50 Å. The real crystal's pattern can be another.", "With so heavy an element, second variation can be a third off a self-consistent result.", "None of the insulators with first-row d³ or high-spin d⁵ ions that we set against measurement had a measured anisotropy over 0.3 meV per magnetic atom. Where the calculated one was larger, PBE and r²SCAN have differed by as much as a factor of two or three.", "The anisotropy is for 0 K, and includes the dipolar energy. We haven't tested the orbital moments against measurements.", "The remaining notes are on the crystal's structure and ground state.", "The ground state's two gaps alone don't show whether spin–orbit coupling has inverted the bands.", "Without spin–orbit coupling, the gap in r²SCAN+rVV10 of a compound of Pb, Bi or Po can be far wider than the real one, as it is in PbTe and Bi₂Te₃.", "With spin–orbit coupling a gap in r²SCAN+rVV10 is usually too narrow, unless the bands are inverted, so it needn't be nearer the real one than the gap without.", "r²SCAN+rVV10 can choose the wrong magnetic order, or give one to a crystal that really has none."], "values": {"anisotropy_constant_MJ_per_m3": 3.97, "anisotropy_energy_meV_per_magnetic_atom": 1.9, "easy_axis": "c", "direction_is_clear_of_the_known_error": true, "orbital_moments_μB": {"spins along c": {"Mn": 0.084}, "spins along a": {"Mn": 0.066}}}, "structure": {"origin_choice": 2, "cell": {"a": 4.504, "c": 7.603}, "sites": [["Na", "2c", 0.25, 0.25, 0.3432], ["Mn", "2a", 0.75, 0.25, 0], ["Bi", "2c", 0.25, 0.25, 0.7712]], "relaxed_in": "r²SCAN+rVV10", "starting_structure": "a calculated one from the Materials Project"}, "ground_state": {"method": "r²SCAN+rVV10", "program": "dft", "energy_above_hull_meV_per_atom": 0, "magnetic_order": "antiferromagnetic"}, "notes_on_the_results": {"notes": ["Spin–orbit coupling is added to the collinear state by second variation. In r²SCAN the spin moments within atomic spheres are Mn ±4.25 μB. Without spin–orbit coupling, and on a rough k-mesh, the gap is about 0.8 eV.", "The easy axis is c. Spins at right angles to it, along a, cost 1.91 meV per magnetic atom more, so K = 3.97 MJ/m³, to within about 0.06 from the k-points and their smearing.", "In meV per magnetic atom, the energy along a less that along c is made of +1.85 from spin–orbit coupling in second variation and +0.06 from the dipolar fields between the atoms (without a sample's shape). Half the change in each element's spin–orbit energy is Na +0.00, Mn +0.21, Bi +1.28. That splits what two elements cause together equally between them, and would add up to the first part if second order were exact.", "Orbital moments are means over a site's atoms, projected on orthogonalised (Löwdin) atomic orbitals, in second variation, and positive where parallel to the atom's spin.", "The dipolar part is summed over the spin density of the run without spin–orbit coupling. It leaves out each atom's field on itself, taking an atom to be all the points that lie nearest to it.", "In its projected form, r²SCAN sees the spin density only along the direction that is being tested, so a tilt of the spins away from that direction has no exchange field.", "The finest k-mesh has 2,916 points, with a smearing of 0.05 eV. The directions are compared by their free energies at that smearing. The PAW data and the cutoff, of 528 eV, are the defaults of the DFT code."]}, "run_times": {"this_property": ["r²SCAN single point (6 atoms, 108 k-points, spin-polarised): 14 s on 4 vCPUs (Intel Xeon).", "NumPy and SciPy, dipolar sum over the spin density: 4 s on 4 vCPUs (Intel Xeon).", "r²SCAN single point with force-theorem magnetic anisotropy, continued from the converged state, 2 runs (6 atoms, 108 k-points, spin-polarised): 1.7 min (864-point k-mesh for the non-self-consistent bands) and 2.6 min (2,916-point k-mesh for the non-self-consistent bands) on 4 vCPUs (Intel Xeon).", "Together these used 19 vCPU-minutes."]}}